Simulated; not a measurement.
{"formula": "GeSi3", "space_group": "P-4m2", "property": "a dopant's or impurity's charge states, levels and formation energy", "of": {"defect": "In on Si's site", "site": ["Si", "2g", 0, 0.5, 0.2549]}, "series": ["Guests on Si's site in GeSi3 (P-4m2)", "In on Si's site in different crystals"], "results": {"r²SCAN": {"method": {"name": "r²SCAN supercell at one k-point, searched from several starting structures in PBEsol, corrected for its size, and set against HSE06's band edges, with the energies of the states that are stable or nearly so from a larger supercell of 96 atoms at four k-points", "program": "VASP 6.6.1 for the supercells and the alignment of the band edges, and our DFT code for the host's permittivities, gap in HSE06 and competing phases, with our own scripts for the search, the relaxations and the size correction", "known_error": "As it's run here, 23 levels of single acceptors were 0.20 eV from measured ones on average, or 48% of their mean depth, and mostly too deep. It gave no value for 1 more, which may be the harder ones. For impurities of all sorts it missed our pass mark in Ge, since it lacked over a fifth of the levels and it often mistook the change from one guest to another: 29 levels were 24% of the gap off on average, and mostly too high. The tests of the method as it's run here weren't blind: the calculation, and our rules for which values count, were refined after results on those cases had been seen, though nothing was fitted to them. With earlier builds and no larger supercell, a blind test missed our pass mark on 15 acceptors, whose depths were 0.20 eV from measured ones on average (75% of the mean depth), and mostly too large. Formation energies were checked only for 8 interstitial 3d metals in Si, and were 0.43 eV (16%) from measured ones on average, and mostly too low.", "formation_energies": "They are VASP's, all shifted by under 0.01 eV, which is our DFT code's difference from it on single points at a charge of −1, each with its own elements. That is because VASP's PAW files here are lighter."}, "values": {"stable_charges": [0, -1], "transition_levels": [{"charges": "0/-1", "above_valence_band_eV": 0.06, "below_conduction_band_eV": 0.87, "kind": "probably a shallow acceptor"}], "formation_energy_with_fermi_level_at_valence_band_top_eV": {"0": 1.51, "-1": 1.56}, "formation_energy_with_fermi_level_in_mid_gap_eV": 1.1, "growth_for_these_energies": {"favours_the_defect": "most", "chemical_potentials_from_elements_at_0_K_eV": {"In": 0.0, "Si": 0.0}, "in_equilibrium_with": ["the phases into which the crystal would decompose, in its place", "elemental In", "elemental Si"]}, "unpaired_electrons": {"0": 1, "-1": 0}}, "bader_charges": {"method": "Bader's partition of r²SCAN's density in our DFT code, on VASP's structures and spins, in units of e. They are usually much smaller than formal charges.", "doubt": "For this defect, or for many in silicon, our DFT code warned of the partition, or left some electrons in basins without a nucleus. So all these charges may be far off.", "by_the_cell's_charge": {"0": {"guest": 0.36, "atom_that_it_replaces": 0.17, "nearest_neighbours": [{"element": "Ge", "count": 2, "mean_charge": -0.45, "in_the_perfect_crystal": -0.37}, {"element": "Si", "count": 2, "mean_charge": 0.0, "in_the_perfect_crystal": 0.05}]}, "−1": {"guest": 0.34, "atom_that_it_replaces": 0.17, "nearest_neighbours": [{"element": "Ge", "count": 2, "mean_charge": -0.46, "in_the_perfect_crystal": -0.37}, {"element": "Si", "count": 2, "mean_charge": 0.04, "in_the_perfect_crystal": 0.05}]}}}, "second_code": {"method": "Our DFT code repeated the stable states in r²SCAN as single points on VASP's structures and spins, with its own PAW files and its own energies of the elements. It then searched each for a lower electronic state, with the spin free and the atoms held. The structures, the band edges, any change in a larger supercell and any hydrogen-like estimate are taken from the first calculation, so those aren't checked.", "levels_above_valence_band": {"(0/−1)": {"VASP_eV": 0.06, "dft_eV": 0.05, "difference_as_percent_of_the_gap": -0.9}}, "formation_energy_from_the_elements_in_mid_gap": {"VASP_eV": 1.1, "dft_eV": 1.1, "difference_as_percent": 0.3}, "search_by_charge": {"0": "It found no state more than 0.05 eV lower.", "−1": "It found no state more than 0.05 eV lower."}}}, "HSE06": {"method": {"name": "HSE06 supercell at one k-point, with the atoms relaxed from where r²SCAN left them after a search in PBEsol, and corrected for its size, with r²SCAN's changes of energy in a larger supercell of 96 atoms at four k-points", "program": "Our DFT code, after the semilocal runs in VASP 6.6.1, with our own scripts for the search, the relaxations and the size correction", "known_error": "As it's run here, 22 levels of single acceptors were 0.12 eV from measured ones on average, or 29% of their mean depth. It gave no value for 2 more, which may be the harder ones. For impurities of all sorts it missed our pass mark in Ge, since it lacked over a fifth of the levels and it often mistook the change from one guest to another: 30 levels were 24% of the gap off on average, and mostly too high. The tests of the method as it's run here weren't blind: the calculation, and our rules for which values count, were refined after results on those cases had been seen, though nothing was fitted to them."}, "values": {"host_band_gap_eV": 0.91, "stable_charges": [0, -1], "transition_levels": [{"charges": "0/-1", "above_valence_band_eV": 0.16, "doubt": "Its hole may be widely spread, which in so small a cell makes it too deep"}]}}, "DD-RSH-CAM": {"method": {"name": "DD-RSH-CAM supercell at one k-point, with the atoms relaxed from where r²SCAN left them after a search in PBEsol, and corrected for its size, with r²SCAN's changes of energy in a larger supercell of 96 atoms at four k-points", "program": "Our DFT code, after the semilocal runs in VASP 6.6.1, with our own scripts for the search, the relaxations and the size correction", "known_error": "As it's run here, 20 levels of single acceptors were 0.53 eV from measured ones on average, or 122% of their mean depth, and mostly too deep. We count that as a miss. It gave no value for 4 more, which may be the harder ones. For impurities of all sorts it missed our pass mark in Ge, since it lacked over a fifth of the levels and it often mistook the change from one guest to another: 30 levels were 23% of the gap off on average, and mostly too high. The tests of the method as it's run here weren't blind: the calculation, and our rules for which values count, were refined after results on those cases had been seen, though nothing was fitted to them."}, "values": {"host_band_gap_eV": 0.86, "stable_charges": [0, -1], "transition_levels": [{"charges": "0/-1", "above_valence_band_eV": 0.21, "below_conduction_band_eV": 0.66, "doubt": "Its hole may be widely spread, which in so small a cell makes it too deep"}]}}}, "formation_energy_from_the_elements_in_mid_gap": {"about": "The guest comes from its element at 0 K, and any atom that it replaces returns to its own, so no compound limits their chemical potentials. The Fermi level is in the middle of HSE06's gap, and each method has its own lowest charge there. The elements have r²SCAN's structures and magnetic orders in each method, but for weak moments and moves worth under 0.05 eV, and any change that r²SCAN found in a larger supercell is added in each. Unless it's noted otherwise, the r²SCAN and rev-vdW-DF2 values are VASP's, shifted by our DFT code's difference from it on single points in r²SCAN. The HSE06 value comes from the same code and supercells as its levels, with no dispersion forces. The rev-vdW-DF2 value comes from single points in VASP on r²SCAN's structures and spins, at each charge within 0.5 eV of the lowest in r²SCAN. HSE06's and rev-vdW-DF2's formation energies haven't been checked against measurements.", "r²SCAN": {"program": "VASP, shifted towards our DFT code", "charge": -1, "energy_eV": 1.1}, "HSE06": {"program": "our DFT code", "charge": -1, "energy_eV": 1.2, "by_charge_with_fermi_level_at_valence_band_top_eV": {"0": 1.49, "−1": 1.65}}, "rev-vdW-DF2": {"program": "VASP, shifted towards our DFT code", "charge": -1, "energy_eV": 1.27}, "agreement": {"on_the_sign": "they agree", "spread_eV": 0.17, "spread_as_percent_of_the_mean_size": 14}}, "explaining_quantities": {"about": "These are for the first supercell, and the charges that came out stable, except those whose energy is only an estimate. Each functional relaxes from the last one's structure, and stops once it's predicted to gain under 8 meV more (16 in r²SCAN, after its first step), so distances may be a few hundredths of an Å off its own minimum, or still the last one's. One k-point can split bonds that should be equal, by as much as 6% for a soft centre in a narrow gap, and so a splitting of that size doesn't show a real distortion. A guest's move off its site may be false too. Orbitals are Kohn–Sham ones at the supercell's one k-point, which misses the band edges, and count from that functional's own valence-band top with no correction for the cell's charge, so they aren't transition levels. The nearest atoms needn't all be bonded.", "host_band_edges_on_r²SCAN's_structure_with_the_mean_potentials_aligned": {"r²SCAN": {"valence_band_top_eV": 0.0, "conduction_band_bottom_eV": 0.57}, "HSE06": {"valence_band_top_eV": -0.23, "conduction_band_bottom_eV": 0.69}}, "host_static_permittivity_in_r²SCAN_principal_values": [12.4, 12.4, 12.4], "r²SCAN": {"moments_and_shares": "within VASP's atomic spheres", "nearest_atoms_of_the_replaced_atom_Å": {"Si": [2.36, 2.36], "Ge": [2.39, 2.39]}, "by_charge": {"0": {"no_atom_moved_in_this_functional": true, "nearest_atoms_Å": {"Si": [2.53, 2.53], "Ge": [2.59]}, "guest_off_its_site_Å": 0.04, "largest_move_of_a_host_atom_Å": 0.19, "the_cell's_moment_μB": 1, "moment_on_the_guest_μB": 0.06, "highest_filled_orbital": {"eV": 0.0, "percent_on_the_guest": 8}, "lowest_empty_orbital": {"eV": 0.2, "percent_on_the_guest": 11}}, "-1": {"nearest_atoms_Å": {"Si": [2.51, 2.51], "Ge": [2.54, 2.54]}, "guest_off_its_site_Å": 0.02, "largest_move_of_a_host_atom_Å": 0.16, "the_cell's_moment_μB": 0, "highest_filled_orbital": {"eV": 0.07, "percent_on_the_guest": 10}, "lowest_empty_orbital": {"eV": 1.19, "percent_on_the_guest": 1}}}}, "HSE06": {"moments_and_shares": "Hirshfeld's and Voronoi's, in our DFT code", "nearest_atoms_of_the_replaced_atom_Å": {"Si": [2.36, 2.36], "Ge": [2.39, 2.39]}, "by_charge": {"0": {"nearest_atoms_Å": {"Si": [2.51, 2.51], "Ge": [2.61]}, "guest_off_its_site_Å": 0.05, "largest_move_of_a_host_atom_Å": 0.19, "the_cell's_moment_μB": 1, "moment_on_the_guest_μB": 0.1, "highest_filled_orbital": {"eV": -0.02, "percent_on_the_guest": 6}, "lowest_empty_orbital": {"eV": 0.46, "percent_on_the_guest": 9}}, "-1": {"no_atom_moved_in_this_functional": true, "nearest_atoms_Å": {"Si": [2.51, 2.51], "Ge": [2.54, 2.54]}, "guest_off_its_site_Å": 0.02, "largest_move_of_a_host_atom_Å": 0.16, "the_cell's_moment_μB": 0, "highest_filled_orbital": {"eV": 0.03, "percent_on_the_guest": 7}, "lowest_empty_orbital": {"eV": 1.56, "percent_on_the_guest": 1}}}}, "DD-RSH-CAM": {"moments_and_shares": "Hirshfeld's and Voronoi's, in our DFT code", "nearest_atoms_of_the_replaced_atom_Å": {"Si": [2.36, 2.36], "Ge": [2.39, 2.39]}, "by_charge": {"0": {"nearest_atoms_Å": {"Si": [2.52, 2.52], "Ge": [2.61, 2.62]}, "guest_off_its_site_Å": 0.05, "largest_move_of_a_host_atom_Å": 0.2, "the_cell's_moment_μB": 1, "moment_on_the_guest_μB": 0.1, "highest_filled_orbital": {"eV": 0.0, "percent_on_the_guest": 7}, "lowest_empty_orbital": {"eV": 0.52, "percent_on_the_guest": 9}}, "-1": {"nearest_atoms_Å": {"Si": [2.53, 2.54], "Ge": [2.56, 2.56]}, "guest_off_its_site_Å": 0.02, "largest_move_of_a_host_atom_Å": 0.19, "the_cell's_moment_μB": 0, "highest_filled_orbital": {"eV": 0.06, "percent_on_the_guest": 8}, "lowest_empty_orbital": {"eV": 1.46, "percent_on_the_guest": 1}}}}}, "structure": {"host": {"relaxed_in": "r²SCAN", "relaxed_by": "our DFT code", "cell": {"a": 3.886, "c": 5.493}, "sites": [["Ge", "1a", 0, 0, 0], ["Si", "1c", 0.5, 0.5, 0.5], ["Si", "2g", 0, 0.5, 0.2549]], "starting_structure": "an ordered model of a disordered alloy, made by putting other elements into a structure from the Materials Project or the Crystallography Open Database and relaxing it with the learned potential PET-OMat"}, "defect_in_r²SCAN": {"supercell_vectors_Å": [[-3.886, -7.771, -5.493], [3.886, -7.771, 5.493], [-7.771, 3.886, 5.493]], "the_16_nearest_atoms_from_the_guest_by_charge_Å": {"0": [["Si", 2.09, 0.02, 1.42], ["Si", -2.11, -0.01, 1.4], ["Ge", 0.0, 2.05, -1.59], ["Ge", -0.01, -2.05, -1.59], ["Si", 0.02, -3.85, -0.04], ["Si", -0.02, 3.85, -0.04], ["Si", -1.98, -1.95, 2.69], ["Si", -1.99, 1.95, 2.69], ["Si", 1.99, -1.95, 2.69], ["Si", 1.99, 1.97, 2.7], ["Si", 3.93, 0.02, 0.01], ["Si", -3.93, -0.02, -0.05], ["Si", 1.97, -1.97, -2.88], ["Si", 1.97, 1.97, -2.89], ["Si", -1.97, 1.97, -2.89], ["Si", -1.97, -1.99, -2.89]], "-1": [["Si", 2.07, 0.02, 1.43], ["Si", -2.08, -0.01, 1.42], ["Ge", -0.01, 2.04, -1.51], ["Ge", -0.01, -2.04, -1.51], ["Si", -1.98, 1.94, 2.7], ["Si", -1.97, -1.95, 2.7], ["Si", 1.99, -1.94, 2.7], ["Si", -0.01, 3.88, -0.04], ["Si", 1.98, 1.96, 2.7], ["Si", 0.03, -3.88, -0.04], ["Si", 3.92, 0.01, 0.02], ["Si", -3.92, -0.02, -0.02], ["Si", 1.95, -1.97, -2.85], ["Si", 1.95, 1.97, -2.85], ["Si", -1.95, 1.97, -2.86], ["Si", -1.95, -1.99, -2.86]]}}}, "notes": {"on all the methods": ["Charges from +1 to −1 were calculated, in a supercell of 48 atoms whose images lie 10.3 Å apart. There, at one mean-value k-point, away from Γ, VASP relaxed 31 defect structures with PBEsol, and then, with r²SCAN, the best at each charge that the defect held. A relaxation stops, often at its first step in the second functional, once it is predicted to gain under 4 meV more in the first or 8 meV in the second (16 after its first step), and that gain is counted. One that runs out of steps may have up to 50 meV left. The size correction (after Kumagai and Oba) uses a static permittivity of 12.4. Of the structures in PBEsol, 12 began from random distortions on the reported site, at charges of +1, 0 and −1. Where PBEsol left other forms near the best there, the lowest few were relaxed in r²SCAN too. That stage found no clearly lower state that is counted. Each of two sites of Si had its own search through the charges. The numbers here are for the site Si2, on which the defect costs least in r²SCAN, to within 0.05 eV, at a charge of 0.", "The levels on the other site are only for information, and are from r²SCAN's energies in the first supercell, counted from HSE06's valence-band top. On Si1 it costs 0.18 eV more in mid-gap, and has (0/−1) at 0.18 eV.", "Only the nearest neighbours are listed, so longer bonds may be left out.", "An element's sites are numbered in the order in which the structure lists them.", "Every value leaves out spin–orbit coupling, which in r²SCAN narrows the host's gap by 0.04 eV (7%).", "The host was relaxed with its symmetry kept. On a coarser k-mesh that both codes took, VASP's gap with the supercell's PAW files differs from our DFT code's in HSE06 by +0.010 eV (+1.1%), and in DD-RSH-CAM by +0.031 eV (+3.5%).", "DD-RSH-CAM's share of exact exchange comes from the electronic permittivity in r²SCAN, and wasn't made self-consistent. Fitted to the screening in the random-phase approximation on r²SCAN's bands, its inverse range is 1.23 Å⁻¹.", "The search can still miss a lower structure. In 91 settled defects of a random sample, twelve further random starting structures at each charge that they held lowered the least energy at some Fermi level by over 0.1 eV in 11, in r²SCAN's first supercell. The median of those falls was 0.4 eV (17% of the gap), and the largest 1.9 eV. Counting unstable charges too, 27 of 424 states fell by over 0.1 eV. This record's values include no such further random structures.", "To scale any error here, 0.1 eV is 11% of this crystal's gap in HSE06. The tests and other runs of ours that the methods' notes cite mostly used earlier builds of the programs."], "on r²SCAN": ["Aligned by the mean electrostatic potential, HSE06's valence-band top lies 0.23 eV below r²SCAN's, and its conduction-band bottom 0.12 eV above r²SCAN's, whose gap is 0.57 eV with the supercell's settings. Unless it is said below, a deep level stays put while those edges move, so its depth changes by that edge's shift.", "With r²SCAN, VASP also relaxed the states that are stable or nearly so in a larger supercell, of 96 atoms whose images lie 13.5 Å apart, and corrected them likewise. That changed their energies by +0.32 eV at +1, +0.16 eV at 0 and −0.02 eV at −1. In that cell they and the perfect crystal were last relaxed with four k-points in place of one, which by itself changed their energies by up to 0.01 eV, except that a state with a trapped or a widely spread carrier kept one, and takes that change from a state without it. The results include those changes, while the structures are the first cell's. Any other charge takes the change of the nearest one that was repeated. Counting from the valence-band top, the first cell alone gave (0/−1) at 0.24 eV. A still larger cell might move (0/−1) by up to as much again, either way.", "At a charge of 0 the hole has a wide orbital made of the band's own states, so that hole's energy is counted from the valence-band top, and moves with it from r²SCAN to HSE06.", "At a charge of −1, it has 2 Si at 2.51 Å and 2 Ge at 2.54 Å, where Si had 2 Si at 2.36 Å and 2 Ge at 2.39 Å. At a charge of 0, with one unpaired electron and 38% of the atoms' spin on two Ge and one In, it has 2 Si at 2.53 Å and 2 Ge at 2.59 Å, where Si had 2 Si at 2.36 Å and 2 Ge at 2.39 Å.", "These energies put the crystal 8 meV per atom above its competing phases of other formulas, which is within the functional's error, so it is taken as level with them, which narrows the chemical potentials' range or fixes them.", "With the Fermi level at the valence-band top, the formation energy is 1.70 eV at a charge of +1. By these runs that charge is never stable, and in a larger cell the defect may not keep it.", "The level (0/−1) is probably shallow, since nearly all of its depth is the correction for the cell's size.", "The chemical potentials rest on energies at 0 K in r²SCAN, by our DFT code, of the elements, the host and any competing phases, each relaxed within its symmetry and searched for lower magnetic states in small cells. Those phases were picked from lists of known and predicted crystals by earlier calculations and learned potentials' estimates, so one may have been missed. Unmeasured cells that seem to be only the host with a little of the guest weren't counted."], "on HSE06": ["Our DFT code then relaxed the perfect cell and four of the defect's structures in HSE06, on the same lattice. The perfect cell's atoms hardly moved. The valence-band top and the gap of 0.91 eV are HSE06's by our DFT code for the crystal's own cell, whose atoms were relaxed likewise, but on a k-mesh and with its symmetry kept. That narrowed the gap by 0.01 eV.", "A carrier is widely spread in the hybrid. In so small a cell such a hole's exchange with itself and the size correction tend to make its level too deep, and it may really be shallow.", "At each structure's end our DFT code searched for a lower electronic state, with the net spin free. The atoms were held in that search, so it can miss a state that is lower only once they have moved. For the states that count it found none more than 0.03 eV lower.", "With r²SCAN, VASP also relaxed the states that are stable or nearly so in a larger supercell, of 96 atoms whose images lie 13.5 Å apart, and corrected them likewise. That changed their energies by +0.32 eV at +1, +0.16 eV at 0 and −0.02 eV at −1. In that cell they and the perfect crystal were last relaxed with four k-points in place of one, which by itself changed their energies by up to 0.01 eV, except that a state with a trapped or a widely spread carrier kept one, and takes that change from a state without it. HSE06 wasn't run in that cell, and its energies at those charges are given the same changes. A still larger cell might move a level by up to as much again, either way. Any other charge takes the change of the nearest one that was repeated.", "As the Fermi level rises through the gap, the defect's charge goes from 0 to −1. (0/−1) lies 0.16 eV above the valence-band top and 0.75 eV below the conduction-band bottom. No positive state was found to be stable in the gap (though the crossing (+1/0) lies only 0.09 eV inside the valence band).", "Counting from the valence-band top, the study from r²SCAN's energies, in HSE06's gap of 0.92 eV on r²SCAN's structure, has (0/−1) at 0.06 eV.", "At a charge of −1, it has 2 Si at 2.51 Å and 2 Ge at 2.54 Å, where Si had 2 Si at 2.36 Å and 2 Ge at 2.39 Å. At a charge of 0, with one unpaired electron and 46% of the atoms' spin on two Ge, one In and two Si, it has 2 Si at 2.51 Å and 2 Ge at 2.61 Å, where Si had 2 Si at 2.36 Å and 2 Ge at 2.39 Å.", "The defect's own relaxation in HSE06 gained 0.01 eV at +1, 0.01 eV at 0 and 0.00 eV at −1. At a charge of 0 a carrier has a wide orbital, which in so small a cell gains up to 0.13 eV too much by exchange with itself, so it may be bound that much less.", "The following capture's numbers are only for information, and aren't settled, since a carrier has a wide orbital, which so small a cell confines. At a charge of 0 the defect can capture an electron from the conduction-band bottom, which frees 0.75 eV. The atoms then move, by 1.0 amu^½ Å in mass-weighted distance, and give 0.11 eV to phonons, so the emission peaks at 0.64 eV. By the forces that set off that motion, the phonons' mean energy is 39 meV, and so the Huang–Rhys factor is 2.8. That makes the band 0.16 eV wide at half its height in the cold, and 0.20 eV at 300 K. The two states' parabolas cross 0.92 eV up, which is the classical barrier to capture without light. Any error in HSE06's gap passes into these energies."], "on DD-RSH-CAM": ["Our DFT code then relaxed the perfect cell and four of the defect's structures in DD-RSH-CAM, on the same lattice. The perfect cell's atoms hardly moved. The valence-band top and the gap of 0.86 eV are DD-RSH-CAM's by our DFT code for the crystal's own cell, whose atoms were relaxed likewise, but on a k-mesh and with its symmetry kept. That narrowed the gap by 0.03 eV. DD-RSH-CAM's share of exact exchange falls from 100% at short range to 8% at long range, which is the inverse of the crystal's electronic permittivity, and is half way between at 0.4 Å.", "A carrier is widely spread in the hybrid. In so small a cell such a hole's exchange with itself and the size correction tend to make its level too deep, and it may really be shallow.", "At each structure's end our DFT code searched for a lower electronic state, with the net spin free. The atoms were held in that search, so it can miss a state that is lower only once they have moved. For the states that count it found none more than 0.03 eV lower.", "With r²SCAN, VASP also relaxed the states that are stable or nearly so in a larger supercell, of 96 atoms whose images lie 13.5 Å apart, and corrected them likewise. That changed their energies by +0.32 eV at +1, +0.16 eV at 0 and −0.02 eV at −1. In that cell they and the perfect crystal were last relaxed with four k-points in place of one, which by itself changed their energies by up to 0.01 eV, except that a state with a trapped or a widely spread carrier kept one, and takes that change from a state without it. DD-RSH-CAM wasn't run in that cell, and its energies at those charges are given the same changes. A still larger cell might move a level by up to as much again, either way. Any other charge takes the change of the nearest one that was repeated.", "As the Fermi level rises through the gap, the defect's charge goes from 0 to −1. (0/−1) lies 0.21 eV above the valence-band top and 0.66 eV below the conduction-band bottom. No positive state was found to be stable in the gap (though the crossing (+1/0) lies only 0.04 eV inside the valence band).", "Counting from the valence-band top, the study from r²SCAN's energies, in HSE06's gap of 0.9 eV, has (0/−1) at 0.06 eV. That puts (0/−1) 0.87 eV below HSE06's conduction-band bottom.", "At a charge of −1, it has 2 Si at 2.53 Å and 2 Ge at 2.56 Å, where Si had 2 Si at 2.36 Å and 2 Ge at 2.39 Å. At a charge of 0, with one unpaired electron and 45% of the atoms' spin on two Ge, one In and two Si, it has 2 Si at 2.52 Å and 2 Ge at 2.61 Å, where Si had 2 Si at 2.36 Å and 2 Ge at 2.39 Å.", "The defect's own relaxation in DD-RSH-CAM gained 0.02 eV at +1, 0.01 eV at 0 and 0.01 eV at −1. At a charge of 0 a carrier has a wide orbital, which in so small a cell gains up to 0.16 eV too much by exchange with itself, so it may be bound that much less.", "The following capture's numbers are only for information, and aren't settled, since a carrier has a wide orbital, which so small a cell confines. At a charge of 0 the defect can capture an electron from the conduction-band bottom, which frees 0.66 eV. The atoms then move, by 0.9 amu^½ Å in mass-weighted distance, and give 0.10 eV to phonons, so the emission peaks at 0.55 eV. By the forces that set off that motion, the phonons' mean energy is 40 meV, and so the Huang–Rhys factor is 2.6. That makes the band 0.15 eV wide at half its height in the cold, and 0.19 eV at 300 K. The two states' parabolas cross 0.75 eV up, which is the classical barrier to capture without light. Any error in DD-RSH-CAM's gap passes into these energies."]}, "run_times": ["HSE06 single point, with a search for lower states, in our DFT code, 2 runs (48 atoms): 42 to 65 s each on 8 vCPUs (AMD EPYC).", "HSE06 relaxation, with a search for lower states, in our DFT code, 5 runs (48 atoms): 29 to 543 s each on 8 vCPUs (AMD EPYC, Intel Xeon).", "HSE06 band edges of the host in our DFT code (4 atoms): 4 s on 16 vCPUs (AMD EPYC).", "HSE06 relaxation of the host's own cell in our DFT code (4 atoms): 11 s on 8 vCPUs (Intel Xeon).", "HSE06 band edges of the host in our DFT code (4 atoms): 14 s on 8 vCPUs (Intel Xeon).", "DD-RSH-CAM single point, with a search for lower states, in our DFT code, 2 runs (48 atoms): 42 to 68 s each on 8 vCPUs (AMD EPYC).", "DD-RSH-CAM relaxation, with a search for lower states, in our DFT code, 5 runs (48 atoms): 33 to 254 s each on 8 vCPUs (AMD EPYC, Intel Xeon).", "DD-RSH-CAM band edges of the host in our DFT code (4 atoms): 4 s on 16 vCPUs (AMD EPYC).", "DD-RSH-CAM relaxation of the host's own cell in our DFT code (4 atoms): 11 s on 8 vCPUs (AMD EPYC).", "DD-RSH-CAM band edges of the host in our DFT code (4 atoms): 12 s on 8 vCPUs (Intel Xeon).", "HSE06 single point of a reference in our DFT code, 2 runs (1 to 2 atoms): 7 to 15 s each on 8 vCPUs (AMD EPYC).", "r²SCAN single point, with a search for lower states, in our DFT code, 3 runs (48 atoms): 25 to 56 s each on 8 vCPUs (AMD EPYC).", "r²SCAN single point of a reference in our DFT code, 2 runs (1 to 2 atoms): 2 to 4 s each on 8 vCPUs (AMD EPYC)."]}